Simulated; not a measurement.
{"material": "Au(111) on Sr-ended SrVO₃(001) (cubic perovskite structure)", "family": "metal films on metallic oxides", "design": {"metal": "Au(111)", "substrate": "SrVO3(001):Sr"}, "interface": "Au(111) on Sr-ended SrVO₃(001) (cubic perovskite structure)", "metal_structure": "fcc", "model": "A clean film on a clean face, at 0 K. It is strained to a common cell with at least six of its atoms to a layer, and never to a smaller one or a multiple of that, even where the two lattices match, so it usually meets the face at many different sites. The work of adhesion is the work to part them, or twice the metal's surface energy if that is less. The contact angle follows from it by the Young–Dupré equation.", "method": "r²SCAN+rVV10 with PAW, in the DFT code. The learned potential PET-MAD searched for the face's reconstruction and the film's placing, and DFT relaxed the lowest that it found, with the ceramic's lower half held and the film's outer layers rigid. There is no dipole correction. Each material's crystal, the ceramic's surface energy and the metal's were calculated once beforehand, and aren't among this design's timed runs. The crystals are from the DFT code, and a surface energy whose method isn't given above is from the DFT code.", "check_against_measurements": {"summary": "No measurement of wetting was found for these crystals, so the values are unchecked. On insulating oxides and halides, the same method's changes were 0.73 J/m² off, against 0.84 for predicting none.", "properties": {}}, "known_limit": "There is no Hubbard U, and no spin unless the metal is a magnet, so the oxide's metal ions at the cut face may be poorly described.", "warnings": ["This face's ending names its highest atoms, or an ionic crystal's highest cation, which needn't make up its whole outer plane."], "work_of_adhesion_J_per_m2": 1.24, "work_to_part_J_per_m2": 1.24, "work_to_part_before_sides_relax_J_per_m2": 1.56, "work_to_part_by_PET_MAD_J_per_m2": 0.85, "given_back_as_sides_relax_J_per_m2": {"film": 0.01, "ceramic": 0.32}, "contact_angle_degrees": 89, "metal_surface_energy_J_per_m2": 1.22, "ceramic_surface_energy_mean_of_both_faces_J_per_m2": 1.51, "first_layer_above_highest_ceramic_atom_angstrom": 3.03, "first_layer_to_nearest_ceramic_atom": {"Au–Sr": {"least_angstrom": 3.16, "mean_angstrom": 3.4, "film_atoms": 12, "film_atoms_near_the_least": 10, "near_means_within_angstrom": 0.35}, "Au–O": {"least_angstrom": 3.1, "mean_angstrom": 3.49, "film_atoms": 12, "film_atoms_near_the_least": 5, "near_means_within_angstrom": 0.35}, "Au–V": {"least_angstrom": 4.88, "mean_angstrom": 5.15, "film_atoms": 12, "film_atoms_near_the_least": 8, "near_means_within_angstrom": 0.35}}, "in_the_top_angstrom_of_a_cell_of_the_bare_face": "1 O and 1 Sr", "area_angstrom2": 87.5, "film_principal_strains": [0.0354, -0.0331], "angle_as_laid_between_film_shortest_in_plane_bond_and_face_shortest_repeat_degrees": 0.0, "k_mesh": [3, 3, 1], "crystals": ["SrVO₃ is indexed in Pm-3m, with a = 3.818 Å, as DFT relaxed it. It started from the Crystallography Open Database's entry 1512117, which PET-MAD relaxed first."], "structure_relaxed_by_PET_MAD": {"cell_angstrom": [[3.818, 7.636, 0.0], [-7.636, 7.636, 0.0], [0.0, 0.0, 30.956]], "elements": ["Sr", "Sr", "Sr", "Sr", "Sr", "Sr", "O", "O", "O", "O", "O", "O", "V", "V", "V", "V", "V", "V", "O", "O", "O", "O", "O", "O", "O", "O", "O", "O", "O", "O", "Sr", "Sr", "Sr", "Sr", "Sr", "Sr", "O", "O", "O", "O", "O", "O", "V", "V", "V", "V", "V", "V", "O", "O", "O", "O", "O", "O", "O", "O", "O", "O", "O", "O", "Sr", "Sr", "Sr", "Sr", "Sr", "Sr", "O", "O", "O", "O", "O", "O", "V", "V", "V", "V", "V", "V", "O", "O", "O", "O", "O", "O", "O", "O", "O", "O", "O", "O", "Au", "Au", "Au", "Au", "Au", "Au", "Au", "Au", "Au", "Au", "Au", "Au", "Au", "Au", "Au", "Au", "Au", "Au", "Au", "Au", "Au", "Au", "Au", "Au", "Au", "Au", "Au", "Au", "Au", "Au", "Au", "Au", "Au", "Au", "Au", "Au", "Au", "Au", "Au", "Au", "Au", "Au", "Au", "Au", "Au", "Au", "Au", "Au"], "positions_angstrom": [[-3.815, 3.818, 15.087], [-3.823, 7.629, 15.089], [-3.812, 11.463, 15.074], [-7.631, 7.627, 15.077], [-0.011, 3.817, 15.085], [-0.001, 7.629, 15.081], [-1.911, 1.909, 14.988], [-1.912, 5.719, 14.987], [-1.906, 9.548, 14.988], [-5.724, 5.724, 14.987], [-5.728, 9.552, 14.99], [1.907, 5.723, 14.992], [-1.911, 1.909, 13.202], [-1.911, 5.728, 13.198], [-1.911, 9.545, 13.204], [-5.726, 5.727, 13.197], [-5.728, 9.547, 13.205], [1.906, 5.727, 13.2], [0.0, 9.542, 13.141], [-3.817, 5.726, 13.14], [-3.818, 9.545, 13.145], [-3.818, 13.362, 13.146], [0.001, 1.908, 13.144], [0.001, 5.726, 13.145], [-1.909, 3.816, 13.139], [-1.91, 7.635, 13.147], [-1.908, 11.453, 13.139], [-5.726, 7.636, 13.146], [-5.727, 11.454, 13.143], [1.908, 7.634, 13.146], [-3.819, 3.815, 11.224], [-3.819, 7.638, 11.225], [-3.82, 11.452, 11.224], [-0.001, 0.001, 11.226], [-0.001, 3.816, 11.225], [-0.001, 7.636, 11.225], [-1.908, 1.907, 11.223], [-1.908, 5.727, 11.225], [-1.909, 9.543, 11.224], [-5.727, 5.728, 11.225], [-5.726, 9.544, 11.224], [1.909, 5.727, 11.226], [-1.909, 1.909, 9.314], [-1.909, 5.727, 9.314], [-1.909, 9.545, 9.314], [-5.727, 5.727, 9.314], [-5.727, 9.545, 9.314], [1.909, 5.727, 9.314], [0.0, 9.545, 9.314], [-3.818, 5.727, 9.314], [-3.818, 9.545, 9.314], [-3.818, 13.362, 9.314], [-0.0, 1.909, 9.314], [-0.0, 5.727, 9.314], [-1.909, 3.818, 9.314], [-1.909, 7.636, 9.314], [-1.909, 11.454, 9.314], [-5.727, 7.636, 9.314], [1.909, 3.818, 9.314], [1.909, 7.636, 9.314], [-3.815, 3.817, 7.322], [-3.815, 7.635, 7.322], [-3.815, 11.453, 7.322], [-7.633, 7.635, 7.322], [0.003, 3.817, 7.322], [0.003, 7.635, 7.322], [1.91, 9.542, 7.396], [-1.907, 5.724, 7.396], [-1.907, 9.542, 7.396], [-1.907, 13.36, 7.396], [-5.725, 9.542, 7.396], [1.91, 5.724, 7.396], [-1.907, 1.912, 5.61], [-1.907, 5.73, 5.61], [-1.907, 9.548, 5.61], [-5.725, 5.73, 5.61], [-5.725, 9.548, 5.61], [1.911, 5.73, 5.61], [0.006, 9.548, 5.5], [-3.812, 5.73, 5.5], [-3.812, 9.548, 5.5], [-3.812, 13.365, 5.5], [0.006, 1.912, 5.5], [0.006, 5.73, 5.5], [-1.897, 3.811, 5.5], [-1.897, 7.629, 5.5], [-1.897, 11.446, 5.5], [-5.715, 7.629, 5.5], [-5.715, 11.446, 5.5], [1.92, 7.629, 5.5], [-1.618, 16.258, 18.168], [-0.03, 13.725, 18.168], [1.572, 11.219, 18.182], [-4.477, 16.3, 18.191], [-2.912, 13.729, 18.172], [-1.314, 11.194, 18.196], [0.292, 8.684, 18.197], [-5.762, 13.756, 18.153], [-0.356, 18.808, 18.243], [1.247, 16.27, 18.178], [2.846, 13.76, 18.172], [-3.199, 18.836, 18.239], [-1.771, 17.939, 20.679], [-0.181, 15.399, 20.656], [1.408, 12.866, 20.66], [-4.64, 17.952, 20.673], [-3.043, 15.402, 20.66], [-1.459, 12.861, 20.662], [0.139, 10.319, 20.67], [-5.906, 15.404, 20.657], [-4.323, 12.866, 20.662], [-2.72, 10.307, 20.674], [2.682, 15.406, 20.661], [-3.364, 20.507, 20.665], [-1.911, 19.625, 23.089], [-0.32, 17.08, 23.089], [1.271, 14.535, 23.089], [2.861, 11.99, 23.089], [-3.184, 17.08, 23.089], [-1.593, 14.535, 23.089], [-0.002, 11.99, 23.089], [1.589, 9.444, 23.089], [-4.456, 14.535, 23.089], [-2.865, 11.99, 23.089], [-1.275, 9.444, 23.089], [0.316, 6.899, 23.089], [-1.699, 16.232, 25.456], [-0.108, 13.687, 25.456], [1.483, 11.141, 25.456], [-4.562, 16.232, 25.456], [-2.972, 13.687, 25.456], [-1.381, 11.141, 25.456], [0.21, 8.596, 25.456], [-5.835, 13.687, 25.456], [-0.426, 18.777, 25.456], [1.164, 16.232, 25.456], [2.755, 13.687, 25.456], [-3.29, 18.777, 25.456]]}, "structure_relaxed_by_DFT": {"cell_angstrom": [[3.818, 7.636, 0.0], [-7.636, 7.636, 0.0], [0.0, 0.0, 30.956]], "elements": ["Sr", "Sr", "Sr", "Sr", "Sr", "Sr", "O", "O", "O", "O", "O", "O", "V", "V", "V", "V", "V", "V", "O", "O", "O", "O", "O", "O", "O", "O", "O", "O", "O", "O", "Sr", "Sr", "Sr", "Sr", "Sr", "Sr", "O", "O", "O", "O", "O", "O", "V", "V", "V", "V", "V", "V", "O", "O", "O", "O", "O", "O", "O", "O", "O", "O", "O", "O", "Sr", "Sr", "Sr", "Sr", "Sr", "Sr", "O", "O", "O", "O", "O", "O", "V", "V", "V", "V", "V", "V", "O", "O", "O", "O", "O", "O", "O", "O", "O", "O", "O", "O", "Au", "Au", "Au", "Au", "Au", "Au", "Au", "Au", "Au", "Au", "Au", "Au", "Au", "Au", "Au", "Au", "Au", "Au", "Au", "Au", "Au", "Au", "Au", "Au", "Au", "Au", "Au", "Au", "Au", "Au", "Au", "Au", "Au", "Au", "Au", "Au", "Au", "Au", "Au", "Au", "Au", "Au", "Au", "Au", "Au", "Au", "Au", "Au"], "positions_angstrom": [[-3.816, 3.821, 15.055], [-3.821, 7.628, 15.046], [-3.811, 11.457, 15.036], [-7.631, 7.63, 15.05], [-0.012, 3.821, 15.041], [-0.001, 7.629, 15.042], [-1.908, 1.909, 14.957], [-1.91, 5.727, 14.957], [-1.908, 9.544, 14.958], [-5.727, 5.724, 14.957], [-5.729, 9.546, 14.96], [1.91, 5.724, 14.962], [-1.91, 1.907, 13.177], [-1.91, 5.726, 13.17], [-1.908, 9.543, 13.176], [-5.726, 5.726, 13.171], [-5.727, 9.544, 13.178], [1.909, 5.726, 13.173], [0.0, 9.543, 13.121], [-3.818, 5.726, 13.12], [-3.818, 9.544, 13.122], [-3.818, 13.362, 13.121], [-0.0, 1.908, 13.12], [-0.0, 5.726, 13.121], [-1.91, 3.817, 13.121], [-1.909, 7.635, 13.121], [-1.908, 11.453, 13.121], [-5.727, 7.635, 13.123], [-5.727, 11.453, 13.122], [1.909, 7.634, 13.123], [-3.818, 3.816, 11.218], [-3.818, 7.637, 11.217], [-3.818, 11.452, 11.217], [-0.0, 0.001, 11.218], [0.0, 3.816, 11.217], [0.0, 7.636, 11.217], [-1.909, 1.908, 11.218], [-1.909, 5.727, 11.218], [-1.909, 9.544, 11.218], [-5.727, 5.727, 11.218], [-5.727, 9.544, 11.218], [1.909, 5.726, 11.22], [-1.909, 1.909, 9.314], [-1.909, 5.727, 9.314], [-1.909, 9.545, 9.314], [-5.727, 5.727, 9.314], [-5.727, 9.545, 9.314], [1.909, 5.727, 9.314], [0.0, 9.545, 9.314], [-3.818, 5.727, 9.314], [-3.818, 9.545, 9.314], [-3.818, 13.362, 9.314], [0.0, 1.909, 9.314], [0.0, 5.727, 9.314], [-1.909, 3.818, 9.314], [-1.909, 7.636, 9.314], [-1.909, 11.454, 9.314], [-5.727, 7.636, 9.314], [1.909, 3.818, 9.314], [1.909, 7.636, 9.314], [-3.815, 3.817, 7.322], [-3.815, 7.635, 7.322], [-3.815, 11.453, 7.322], [-7.633, 7.635, 7.322], [0.003, 3.817, 7.322], [0.003, 7.635, 7.322], [1.91, 9.542, 7.396], [-1.907, 5.724, 7.396], [-1.907, 9.542, 7.396], [-1.907, 13.36, 7.396], [-5.725, 9.542, 7.396], [1.91, 5.724, 7.396], [-1.907, 1.912, 5.61], [-1.907, 5.73, 5.61], [-1.907, 9.548, 5.61], [-5.725, 5.73, 5.61], [-5.725, 9.548, 5.61], [1.911, 5.73, 5.61], [0.006, 9.548, 5.5], [-3.812, 5.73, 5.5], [-3.812, 9.548, 5.5], [-3.812, 13.365, 5.5], [0.006, 1.912, 5.5], [0.006, 5.73, 5.5], [-1.897, 3.811, 5.5], [-1.897, 7.629, 5.5], [-1.897, 11.446, 5.5], [-5.715, 7.629, 5.5], [-5.715, 11.446, 5.5], [1.92, 7.629, 5.5], [-1.634, 16.262, 18.047], [-0.045, 13.728, 18.064], [1.56, 11.224, 18.078], [-4.491, 16.315, 18.093], [-2.926, 13.733, 18.049], [-1.32, 11.196, 18.093], [0.273, 8.69, 18.102], [-5.774, 13.774, 18.032], [-0.36, 18.818, 18.159], [1.222, 16.277, 18.062], [2.833, 13.766, 18.046], [-3.209, 18.85, 18.148], [-1.773, 17.936, 20.512], [-0.185, 15.402, 20.483], [1.405, 12.877, 20.49], [-4.641, 17.961, 20.508], [-3.042, 15.401, 20.484], [-1.469, 12.867, 20.491], [0.141, 10.33, 20.502], [-5.907, 15.414, 20.489], [-4.335, 12.875, 20.492], [-2.717, 10.305, 20.508], [2.677, 15.413, 20.489], [-3.37, 20.522, 20.492], [-1.905, 19.621, 22.849], [-0.314, 17.075, 22.849], [1.277, 14.53, 22.849], [2.868, 11.985, 22.849], [-3.177, 17.075, 22.849], [-1.587, 14.53, 22.849], [0.004, 11.985, 22.849], [1.595, 9.44, 22.849], [-4.45, 14.53, 22.849], [-2.859, 11.985, 22.849], [-1.268, 9.44, 22.849], [0.322, 6.894, 22.849], [-1.693, 16.227, 25.216], [-0.102, 13.682, 25.216], [1.489, 11.137, 25.216], [-4.556, 16.227, 25.216], [-2.965, 13.682, 25.216], [-1.375, 11.137, 25.216], [0.216, 8.591, 25.216], [-5.829, 13.682, 25.216], [-0.42, 18.772, 25.216], [1.171, 16.227, 25.216], [2.761, 13.682, 25.216], [-3.284, 18.772, 25.216]]}, "run_times": ["search of a film's placings with PET-MAD (138 atoms): 72 s on 16 vCPUs (Intel Xeon).", "r²SCAN+rVV10 relaxation of a slab, 5 runs (48 to 138 atoms): 46 to 296 s each on 16 vCPUs (AMD EPYC, Intel Xeon).", "r²SCAN+rVV10 relaxation of a joined cell (138 atoms): 350 s on 16 vCPUs (AMD EPYC).", "r²SCAN+rVV10 relaxation of a bare slab, 2 runs (90 atoms): 109 to 437 s each on 16 vCPUs (AMD EPYC).", "r²SCAN+rVV10 relaxation of a bare film in the DFT code, 2 runs (48 atoms): 127 to 160 s each on 16 vCPUs (AMD EPYC, Intel Xeon)."]}